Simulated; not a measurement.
{"material": "TiN(001) on SrHfO₃(001) (orthorhombic perovskite structure)", "family": "metal films on oxides and halides", "design": {"metal": "TiN(001)", "substrate": "SrHfO3(001)"}, "interface": "TiN(001) on SrHfO₃(001) (orthorhombic perovskite structure)", "metal_structure": "rock salt", "model": "A clean film on a clean face, at 0 K. It is strained to a common cell with at least six of its atoms to a layer, and never to a smaller one or a multiple of that, even where the two lattices match, so it usually meets the face at many different sites. The work of adhesion is the work to part them, or twice the metal's surface energy if that is less. The contact angle follows from it by the Young–Dupré equation.", "method": "r²SCAN+rVV10 with PAW at 450 eV, in the DFT code. The learned potential PET-MAD searched for the face's reconstruction and the film's placing, and DFT relaxed the lowest that it found, with the ceramic's lower half held and the film's outer layers rigid. There is no dipole correction. Each material's crystal and surface energy, and an insulator's band edges, were calculated once beforehand, and aren't among this design's timed runs.", "check_against_measurements": {"summary": "The work of adhesion was compared with published wetting, mostly read at second hand (Harding 1970, Ogino 1973, Li 1992, Gladkikh 2015, and others). Nearly all is of liquid drops, whose works were divided by 0.78, the median ratio of the liquids' measured tensions to the calculated surface energies. On 46 pairs, changes were 0.73 J/m² off, against 0.84 for predicting none, but changes of substrate alone were no better than predicting none, and Fe, Co and Ni on silica came out about 1 J/m² too low. So the least change is supported only for a change of metal. A single contact angle, fitted to all pairs, does better, at 0.60. Pairs that reacted in the laboratory were left out, though some are allowed here, such as Ti on MgO. The angle was not scored, and the height and the barrier are unchecked. Three pairs that were found later, on Y₂O₃ and BaTiO₃, were missed by 0.4 to 0.6 J/m², and leave those figures nearly as they are. Only 16 of the listed crystals were compared, so the rest are unchecked, as are films of Sb, Bi and compounds.", "properties": {"work of adhesion": {"bar": "missed, with an error in a change of 0.73 J/m² where at most 0.45 was allowed, and 73% of signs right where 80% were needed", "least_change_taken_as_resolved": "0.8 J/m²"}}, "failed": {"a work of adhesion's change between two substrates": "an error in a change of 0.68 J/m², against a bar of 0.45 and 0.60 for predicting no change"}}, "warnings": ["The film is perfectly ordered, and none of its elements is let gather at a face. Its contact angle is only formal."], "work_of_adhesion_J_per_m2": 1.08, "work_to_part_J_per_m2": 1.08, "work_to_part_before_sides_relax_J_per_m2": 1.59, "work_to_part_by_PET_MAD_J_per_m2": 0.79, "given_back_as_sides_relax_J_per_m2": {"film": 0.26, "ceramic": 0.24}, "contact_angle_degrees": 113, "metal_surface_energy_J_per_m2": 1.78, "ceramic_surface_energy_mean_of_both_faces_J_per_m2": 1.63, "first_layer_above_highest_ceramic_atom_angstrom": 2.07, "first_layer_to_nearest_ceramic_atom": {"N–O": {"least_angstrom": 2.67, "mean_angstrom": 2.83, "film_atoms": 16, "film_atoms_near_the_least": 14, "near_means_within_angstrom": 0.35}, "N–Sr": {"least_angstrom": 2.86, "mean_angstrom": 3.68, "film_atoms": 16, "film_atoms_near_the_least": 4, "near_means_within_angstrom": 0.35}, "N–Hf": {"least_angstrom": 3.19, "mean_angstrom": 3.82, "film_atoms": 16, "film_atoms_near_the_least": 8, "near_means_within_angstrom": 0.35}, "Ti–O": {"least_angstrom": 1.98, "mean_angstrom": 2.91, "film_atoms": 16, "film_atoms_near_the_least": 6, "near_means_within_angstrom": 0.35}, "Ti–Sr": {"least_angstrom": 3.39, "mean_angstrom": 3.59, "film_atoms": 16, "film_atoms_near_the_least": 14, "near_means_within_angstrom": 0.35}, "Ti–Hf": {"least_angstrom": 3.43, "mean_angstrom": 3.69, "film_atoms": 16, "film_atoms_near_the_least": 12, "near_means_within_angstrom": 0.35}}, "in_the_top_angstrom_of_a_cell_of_the_bare_face": "4 O, 2 Sr and 2 Hf", "area_angstrom2": 141.2, "film_principal_strains": [0.0216, -0.0325], "angle_as_laid_between_film_shortest_in_plane_bond_and_face_shortest_repeat_degrees": 46.6, "k_mesh": [5, 1, 1], "electron_barrier_with_HSE06_edges_eV": 1.31, "ceramic_HSE06_gap_on_its_mesh_eV": 5.88, "barrier_range_over_the_middle_atoms_eV": 0.34, "barrier_definition": "The bulk's HSE06 conduction edge, lined up on the electrostatic potential at the slab's middle atoms, less the slab's r²SCAN+rVV10 Fermi level. The range is the span of those atoms' line-ups. That span is between single sites of a thin, relaxed slab, and isn't the mean's error. In 173 test designs the innermost atoms alone moved the mean by at most about 0.25 eV.", "bulk_HSE06_and_r2SCAN_edges_seconds_on_16_CPUs": 79, "crystals": ["SrHfO₃ is indexed in Pnma, with a = 5.781 Å, b = 8.139 Å, c = 5.754 Å, as DFT relaxed it. It started from the Materials Project's entry mp-3378, which PET-MAD relaxed first."], "structure_relaxed_by_PET_MAD": {"cell_angstrom": [[5.781, 0.0, 0.0], [0.0, 24.418, 0.0], [0.0, 0.0, 30.081]], "elements": ["O", "O", "O", "O", "O", "O", "O", "O", "O", "Sr", "Sr", "Sr", "Hf", "Hf", "Hf", "Hf", "Hf", "Hf", "Sr", "Sr", "Sr", "O", "O", "O", "O", "O", "O", "O", "O", "O", "O", "O", "O", "O", "O", "O", "O", "O", "O", "Sr", "Sr", "Sr", "Hf", "Hf", "Hf", "Hf", "Hf", "Hf", "Sr", "Sr", "Sr", "O", "O", "O", "O", "O", "O", "O", "O", "O", "O", "O", "O", "O", "O", "O", "O", "O", "O", "Sr", "Sr", "Sr", "Hf", "Hf", "Hf", "Hf", "Hf", "Hf", "Sr", "Sr", "Sr", "O", "O", "O", "O", "O", "O", "O", "O", "O", "O", "O", "O", "O", "O", "O", "O", "O", "O", "Sr", "Sr", "Sr", "Hf", "Hf", "Hf", "Hf", "Hf", "Hf", "Sr", "Sr", "Sr", "O", "O", "O", "O", "O", "O", "O", "O", "O", "Ti", "Ti", "Ti", "Ti", "Ti", "Ti", "Ti", "Ti", "Ti", "Ti", "Ti", "Ti", "Ti", "Ti", "Ti", "Ti", "N", "N", "N", "N", "N", "N", "N", "N", "N", "N", "N", "N", "N", "N", "N", "N", "Ti", "Ti", "Ti", "Ti", "Ti", "Ti", "Ti", "Ti", "Ti", "Ti", "Ti", "Ti", "Ti", "Ti", "Ti", "Ti", "N", "N", "N", "N", "N", "N", "N", "N", "N", "N", "N", "N", "N", "N", "N", "N", "Ti", "Ti", "Ti", "Ti", "Ti", "Ti", "Ti", "Ti", "Ti", "Ti", "Ti", "Ti", "Ti", "Ti", "Ti", "Ti", "N", "N", "N", "N", "N", "N", "N", "N", "N", "N", "N", "N", "N", "N", "N", "N", "Ti", "Ti", "Ti", "Ti", "Ti", "Ti", "Ti", "Ti", "Ti", "Ti", "Ti", "Ti", "Ti", "Ti", "Ti", "Ti", "N", "N", "N", "N", "N", "N", "N", "N", "N", "N", "N", "N", "N", "N", "N", "N"], "positions_angstrom": [[3.882, 8.093, 5.5], [3.882, 16.233, 5.5], [3.882, 24.372, 5.5], [3.882, 4.115, 5.5], [3.882, 12.255, 5.5], [3.882, 20.394, 5.5], [0.201, 2.034, 6.038], [0.201, 10.174, 6.038], [0.201, 18.313, 6.038], [2.731, 6.104, 6.349], [2.731, 14.244, 6.349], [2.731, 22.383, 6.349], [5.54, 0.048, 6.476], [5.54, 8.187, 6.476], [5.54, 16.326, 6.476], [5.539, 4.021, 6.476], [5.539, 12.161, 6.476], [5.539, 20.3, 6.476], [2.749, 2.035, 6.189], [2.749, 10.174, 6.189], [2.749, 18.313, 6.189], [0.145, 6.104, 6.472], [0.145, 14.243, 6.472], [0.145, 22.383, 6.472], [1.655, 3.899, 7.608], [1.655, 12.039, 7.608], [1.655, 20.178, 7.608], [1.655, 0.17, 7.608], [1.655, 8.309, 7.608], [1.655, 16.448, 7.608], [4.643, 0.25, 8.194], [4.643, 8.389, 8.194], [4.643, 16.528, 8.194], [4.643, 3.819, 8.194], [4.643, 11.958, 8.194], [4.643, 20.098, 8.194], [3.046, 6.104, 8.876], [3.046, 14.244, 8.876], [3.046, 22.383, 8.876], [0.161, 2.034, 9.342], [0.161, 10.174, 9.342], [0.161, 18.313, 9.342], [2.835, 24.402, 9.261], [2.835, 8.123, 9.261], [2.835, 16.262, 9.261], [2.835, 4.086, 9.261], [2.835, 12.225, 9.261], [2.835, 20.364, 9.261], [5.63, 6.104, 9.324], [5.63, 14.243, 9.324], [5.63, 22.383, 9.324], [2.79, 2.035, 9.632], [2.79, 10.174, 9.632], [2.79, 18.313, 9.632], [1.257, 4.371, 10.546], [1.257, 12.51, 10.546], [1.257, 20.65, 10.546], [1.257, 7.838, 10.546], [1.257, 15.977, 10.546], [1.257, 24.116, 10.546], [4.129, 7.9, 11.016], [4.132, 16.02, 10.984], [4.138, 24.162, 11.006], [4.131, 4.323, 10.985], [4.129, 12.445, 11.018], [4.137, 20.599, 11.007], [5.72, 2.029, 11.934], [5.746, 10.174, 11.896], [5.719, 18.318, 11.933], [2.736, 6.113, 12.126], [2.736, 14.234, 12.128], [2.742, 22.382, 12.141], [5.754, 24.391, 12.22], [5.751, 8.125, 12.223], [5.749, 16.245, 12.182], [5.748, 4.102, 12.182], [5.751, 12.222, 12.223], [5.754, 20.373, 12.22], [3.013, 2.019, 12.096], [3.016, 10.175, 12.088], [3.013, 18.327, 12.094], [0.17, 6.116, 12.574], [0.171, 14.231, 12.575], [0.195, 22.381, 12.585], [1.787, 3.851, 13.284], [1.776, 11.947, 13.363], [1.806, 20.162, 13.325], [1.807, 0.176, 13.325], [1.776, 8.397, 13.362], [1.786, 16.496, 13.286], [4.667, 0.034, 13.985], [4.658, 8.332, 13.986], [4.657, 16.373, 13.908], [4.66, 3.972, 13.91], [4.658, 12.015, 13.986], [4.667, 20.31, 13.986], [3.108, 6.099, 14.801], [3.107, 14.248, 14.803], [2.938, 22.381, 15.079], [5.69, 2.12, 15.218], [5.734, 10.175, 15.255], [5.692, 18.224, 15.214], [2.773, 0.062, 15.013], [2.78, 8.151, 15.01], [2.801, 16.303, 14.922], [2.801, 4.044, 14.92], [2.779, 12.194, 15.012], [2.774, 20.281, 15.011], [5.643, 6.021, 15.134], [5.643, 14.324, 15.133], [5.683, 22.384, 15.091], [3.209, 2.055, 15.2], [3.032, 10.173, 15.459], [3.213, 18.29, 15.208], [1.181, 4.099, 16.07], [1.184, 12.592, 16.114], [1.166, 20.022, 16.129], [1.188, 7.75, 16.116], [1.18, 16.244, 16.071], [1.162, 24.738, 16.126], [4.093, 37.636, 18.389], [4.086, 34.587, 18.413], [4.092, 31.539, 18.389], [4.087, 28.484, 18.362], [4.091, 25.436, 18.388], [4.102, 22.378, 18.427], [4.09, 19.32, 18.388], [4.087, 40.692, 18.362], [6.991, 37.557, 18.13], [7.002, 34.585, 18.429], [6.99, 31.617, 18.129], [6.992, 28.49, 18.094], [6.992, 25.336, 18.147], [7.003, 22.376, 18.42], [6.992, 19.419, 18.145], [6.992, 40.686, 18.095], [5.521, 36.067, 18.205], [5.52, 33.109, 18.205], [5.52, 30.045, 18.086], [5.519, 26.925, 18.076], [5.524, 23.859, 18.231], [5.523, 20.899, 18.231], [5.519, 17.833, 18.075], [5.52, 39.131, 18.088], [2.68, 36.09, 18.233], [2.68, 33.085, 18.233], [2.67, 30.026, 18.158], [2.661, 26.945, 18.191], [2.692, 23.879, 18.212], [2.692, 20.878, 18.214], [2.66, 17.813, 18.19], [2.67, 39.15, 18.158], [5.568, 39.166, 20.315], [5.552, 36.133, 20.37], [5.551, 33.041, 20.37], [5.568, 30.009, 20.315], [5.568, 26.96, 20.314], [5.555, 23.927, 20.376], [5.554, 20.829, 20.376], [5.568, 17.796, 20.315], [2.622, 39.17, 20.331], [2.639, 36.139, 20.379], [2.639, 33.035, 20.378], [2.622, 30.004, 20.331], [2.62, 26.964, 20.333], [2.642, 23.93, 20.376], [2.642, 20.825, 20.376], [2.62, 17.791, 20.334], [4.098, 37.65, 20.347], [4.097, 34.586, 20.372], [4.098, 31.522, 20.348], [4.099, 28.484, 20.323], [4.099, 25.443, 20.35], [4.1, 22.378, 20.376], [4.099, 19.311, 20.349], [4.099, 40.689, 20.323], [6.986, 37.642, 20.296], [6.988, 34.586, 20.379], [6.987, 31.531, 20.296], [6.984, 28.484, 20.284], [6.988, 25.434, 20.3], [6.991, 22.377, 20.374], [6.988, 19.321, 20.299], [6.984, 40.688, 20.284], [4.097, 37.64, 22.469], [4.097, 34.588, 22.469], [4.097, 31.535, 22.469], [4.097, 28.483, 22.469], [4.097, 25.431, 22.469], [4.097, 22.379, 22.469], [4.097, 19.326, 22.469], [4.097, 40.692, 22.469], [6.987, 37.64, 22.469], [6.987, 34.588, 22.469], [6.987, 31.535, 22.469], [6.987, 28.483, 22.469], [6.987, 25.431, 22.469], [6.987, 22.379, 22.469], [6.987, 19.326, 22.469], [6.987, 40.692, 22.469], [5.542, 36.114, 22.469], [5.542, 33.062, 22.469], [5.542, 30.009, 22.469], [5.542, 26.957, 22.469], [5.542, 23.905, 22.469], [5.542, 20.853, 22.469], [5.542, 17.8, 22.469], [5.542, 39.166, 22.469], [2.651, 36.114, 22.469], [2.651, 33.062, 22.469], [2.651, 30.009, 22.469], [2.651, 26.957, 22.469], [2.651, 23.905, 22.469], [2.651, 20.853, 22.469], [2.651, 17.8, 22.469], [2.651, 39.166, 22.469], [5.542, 39.166, 24.581], [5.542, 36.114, 24.581], [5.542, 33.062, 24.581], [5.542, 30.009, 24.581], [5.542, 26.957, 24.581], [5.542, 23.905, 24.581], [5.542, 20.853, 24.581], [5.542, 17.8, 24.581], [2.651, 39.166, 24.581], [2.651, 36.114, 24.581], [2.651, 33.062, 24.581], [2.651, 30.009, 24.581], [2.651, 26.957, 24.581], [2.651, 23.905, 24.581], [2.651, 20.853, 24.581], [2.651, 17.8, 24.581], [4.097, 37.64, 24.581], [4.097, 34.588, 24.581], [4.097, 31.535, 24.581], [4.097, 28.483, 24.581], [4.097, 25.431, 24.581], [4.097, 22.379, 24.581], [4.097, 19.326, 24.581], [4.097, 40.692, 24.581], [6.987, 37.64, 24.581], [6.987, 34.588, 24.581], [6.987, 31.535, 24.581], [6.987, 28.483, 24.581], [6.987, 25.431, 24.581], [6.987, 22.379, 24.581], [6.987, 19.326, 24.581], [6.987, 40.692, 24.581]]}, "structure_relaxed_by_DFT": {"cell_angstrom": [[5.781, 0.0, 0.0], [0.0, 24.418, 0.0], [0.0, 0.0, 30.081]], "elements": ["O", "O", "O", "O", "O", "O", "O", "O", "O", "Sr", "Sr", "Sr", "Hf", "Hf", "Hf", "Hf", "Hf", "Hf", "Sr", "Sr", "Sr", "O", "O", "O", "O", "O", "O", "O", "O", "O", "O", "O", "O", "O", "O", "O", "O", "O", "O", "Sr", "Sr", "Sr", "Hf", "Hf", "Hf", "Hf", "Hf", "Hf", "Sr", "Sr", "Sr", "O", "O", "O", "O", "O", "O", "O", "O", "O", "O", "O", "O", "O", "O", "O", "O", "O", "O", "Sr", "Sr", "Sr", "Hf", "Hf", "Hf", "Hf", "Hf", "Hf", "Sr", "Sr", "Sr", "O", "O", "O", "O", "O", "O", "O", "O", "O", "O", "O", "O", "O", "O", "O", "O", "O", "O", "Sr", "Sr", "Sr", "Hf", "Hf", "Hf", "Hf", "Hf", "Hf", "Sr", "Sr", "Sr", "O", "O", "O", "O", "O", "O", "O", "O", "O", "Ti", "Ti", "Ti", "Ti", "Ti", "Ti", "Ti", "Ti", "Ti", "Ti", "Ti", "Ti", "Ti", "Ti", "Ti", "Ti", "N", "N", "N", "N", "N", "N", "N", "N", "N", "N", "N", "N", "N", "N", "N", "N", "Ti", "Ti", "Ti", "Ti", "Ti", "Ti", "Ti", "Ti", "Ti", "Ti", "Ti", "Ti", "Ti", "Ti", "Ti", "Ti", "N", "N", "N", "N", "N", "N", "N", "N", "N", "N", "N", "N", "N", "N", "N", "N", "Ti", "Ti", "Ti", "Ti", "Ti", "Ti", "Ti", "Ti", "Ti", "Ti", "Ti", "Ti", "Ti", "Ti", "Ti", "Ti", "N", "N", "N", "N", "N", "N", "N", "N", "N", "N", "N", "N", "N", "N", "N", "N", "Ti", "Ti", "Ti", "Ti", "Ti", "Ti", "Ti", "Ti", "Ti", "Ti", "Ti", "Ti", "Ti", "Ti", "Ti", "Ti", "N", "N", "N", "N", "N", "N", "N", "N", "N", "N", "N", "N", "N", "N", "N", "N"], "positions_angstrom": [[3.882, 8.093, 5.5], [3.882, 16.233, 5.5], [3.882, 24.372, 5.5], [3.882, 4.115, 5.5], [3.882, 12.255, 5.5], [3.882, 20.394, 5.5], [0.201, 2.034, 6.038], [0.201, 10.174, 6.038], [0.201, 18.313, 6.038], [2.731, 6.104, 6.349], [2.731, 14.244, 6.349], [2.731, 22.383, 6.349], [5.54, 0.048, 6.476], [5.54, 8.187, 6.476], [5.54, 16.326, 6.476], [5.539, 4.021, 6.476], [5.539, 12.161, 6.476], [5.539, 20.3, 6.476], [2.749, 2.035, 6.189], [2.749, 10.174, 6.189], [2.749, 18.313, 6.189], [0.145, 6.104, 6.472], [0.145, 14.243, 6.472], [0.145, 22.383, 6.472], [1.655, 3.899, 7.608], [1.655, 12.039, 7.608], [1.655, 20.178, 7.608], [1.655, 0.17, 7.608], [1.655, 8.309, 7.608], [1.655, 16.448, 7.608], [4.643, 0.25, 8.194], [4.643, 8.389, 8.194], [4.643, 16.528, 8.194], [4.643, 3.819, 8.194], [4.643, 11.958, 8.194], [4.643, 20.098, 8.194], [3.046, 6.104, 8.876], [3.046, 14.244, 8.876], [3.046, 22.383, 8.876], [0.161, 2.034, 9.342], [0.161, 10.174, 9.342], [0.161, 18.313, 9.342], [2.835, 24.402, 9.261], [2.835, 8.123, 9.261], [2.835, 16.262, 9.261], [2.835, 4.086, 9.261], [2.835, 12.225, 9.261], [2.835, 20.364, 9.261], [5.63, 6.104, 9.324], [5.63, 14.243, 9.324], [5.63, 22.383, 9.324], [2.79, 2.035, 9.632], [2.79, 10.174, 9.632], [2.79, 18.313, 9.632], [1.257, 4.371, 10.546], [1.257, 12.51, 10.546], [1.257, 20.65, 10.546], [1.257, 7.838, 10.546], [1.257, 15.977, 10.546], [1.257, 24.116, 10.546], [4.131, 7.879, 10.958], [4.14, 15.998, 10.926], [4.137, 24.148, 10.952], [4.14, 4.349, 10.926], [4.131, 12.469, 10.957], [4.137, 20.618, 10.952], [5.696, 2.031, 11.886], [5.703, 10.174, 11.818], [5.696, 18.317, 11.885], [2.746, 6.11, 12.152], [2.746, 14.238, 12.152], [2.746, 22.382, 12.167], [5.744, 24.396, 12.209], [5.748, 8.134, 12.214], [5.752, 16.243, 12.18], [5.752, 4.105, 12.18], [5.748, 12.214, 12.214], [5.744, 20.37, 12.208], [3.027, 2.04, 12.163], [3.05, 10.174, 12.135], [3.027, 18.308, 12.162], [0.148, 6.127, 12.549], [0.148, 14.221, 12.549], [0.161, 22.383, 12.543], [1.746, 3.858, 13.28], [1.711, 11.88, 13.384], [1.773, 20.18, 13.295], [1.773, 0.167, 13.295], [1.711, 8.469, 13.384], [1.745, 16.493, 13.281], [4.62, 0.042, 13.928], [4.573, 8.376, 13.893], [4.589, 16.378, 13.828], [4.59, 3.97, 13.829], [4.572, 11.972, 13.892], [4.62, 20.305, 13.927], [3.042, 6.119, 14.718], [3.041, 14.23, 14.718], [2.905, 22.383, 15.026], [5.645, 2.145, 15.18], [5.716, 10.174, 15.186], [5.646, 18.202, 15.179], [2.734, 0.063, 15.002], [2.754, 8.155, 15.036], [2.78, 16.281, 14.957], [2.78, 4.067, 14.957], [2.754, 12.194, 15.036], [2.734, 20.284, 15.003], [5.583, 6.012, 15.115], [5.583, 14.335, 15.116], [5.657, 22.382, 15.068], [3.139, 2.05, 15.092], [3.048, 10.174, 15.522], [3.14, 18.298, 15.095], [1.111, 4.114, 16.018], [1.12, 12.588, 16.071], [1.092, 20.051, 16.062], [1.12, 7.759, 16.071], [1.111, 16.233, 16.018], [1.094, 24.715, 16.064], [4.05, 37.633, 18.244], [4.016, 34.59, 18.264], [4.05, 31.547, 18.245], [4.06, 28.485, 18.199], [4.044, 25.432, 18.259], [4.044, 22.381, 18.296], [4.044, 19.33, 18.259], [4.06, 40.696, 18.2], [6.95, 37.566, 18.038], [6.954, 34.59, 18.337], [6.95, 31.615, 18.038], [6.965, 28.499, 17.993], [6.943, 25.345, 18.061], [6.963, 22.381, 18.318], [6.943, 19.418, 18.062], [6.965, 40.682, 17.993], [5.476, 36.066, 18.154], [5.476, 33.114, 18.154], [5.486, 30.054, 18.034], [5.48, 26.921, 18.008], [5.479, 23.863, 18.174], [5.479, 20.9, 18.175], [5.479, 17.842, 18.009], [5.486, 39.127, 18.034], [2.619, 36.088, 18.182], [2.619, 33.092, 18.182], [2.613, 30.042, 18.096], [2.61, 26.937, 18.118], [2.636, 23.877, 18.142], [2.637, 20.886, 18.141], [2.61, 17.826, 18.118], [2.613, 39.139, 18.096], [5.529, 39.169, 20.239], [5.504, 36.136, 20.277], [5.503, 33.045, 20.277], [5.529, 30.011, 20.239], [5.531, 26.963, 20.228], [5.512, 23.927, 20.283], [5.512, 20.836, 20.283], [5.531, 17.799, 20.228], [2.585, 39.176, 20.231], [2.6, 36.146, 20.29], [2.6, 33.034, 20.29], [2.585, 30.004, 20.231], [2.581, 26.972, 20.235], [2.598, 23.936, 20.284], [2.598, 20.827, 20.284], [2.581, 17.791, 20.235], [4.055, 37.656, 20.228], [4.052, 34.59, 20.251], [4.055, 31.524, 20.228], [4.058, 28.488, 20.202], [4.055, 25.449, 20.237], [4.055, 22.381, 20.261], [4.055, 19.313, 20.237], [4.058, 40.692, 20.202], [6.942, 37.643, 20.22], [6.943, 34.59, 20.293], [6.942, 31.538, 20.22], [6.943, 28.488, 20.197], [6.944, 25.436, 20.222], [6.947, 22.381, 20.286], [6.944, 19.327, 20.222], [6.943, 40.692, 20.197], [4.056, 37.642, 22.371], [4.056, 34.59, 22.371], [4.056, 31.538, 22.371], [4.056, 28.486, 22.371], [4.056, 25.434, 22.371], [4.056, 22.381, 22.371], [4.056, 19.329, 22.371], [4.056, 40.695, 22.371], [6.946, 37.642, 22.371], [6.946, 34.59, 22.371], [6.946, 31.538, 22.371], [6.946, 28.486, 22.371], [6.946, 25.434, 22.371], [6.946, 22.381, 22.371], [6.946, 19.329, 22.371], [6.946, 40.695, 22.371], [5.501, 36.116, 22.371], [5.501, 33.064, 22.371], [5.501, 30.012, 22.371], [5.501, 26.96, 22.371], [5.501, 23.907, 22.371], [5.501, 20.855, 22.371], [5.501, 17.803, 22.371], [5.501, 39.169, 22.371], [2.611, 36.116, 22.371], [2.611, 33.064, 22.371], [2.611, 30.012, 22.371], [2.611, 26.96, 22.371], [2.611, 23.907, 22.371], [2.611, 20.855, 22.371], [2.611, 17.803, 22.371], [2.611, 39.169, 22.371], [5.501, 39.168, 24.484], [5.501, 36.116, 24.484], [5.501, 33.064, 24.484], [5.501, 30.012, 24.484], [5.501, 26.96, 24.484], [5.501, 23.907, 24.484], [5.501, 20.855, 24.484], [5.501, 17.803, 24.484], [2.611, 39.168, 24.484], [2.611, 36.116, 24.484], [2.611, 33.064, 24.484], [2.611, 30.012, 24.484], [2.611, 26.96, 24.484], [2.611, 23.907, 24.484], [2.611, 20.855, 24.484], [2.611, 17.803, 24.484], [4.056, 37.642, 24.484], [4.056, 34.59, 24.484], [4.056, 31.538, 24.484], [4.056, 28.486, 24.484], [4.056, 25.434, 24.484], [4.056, 22.381, 24.484], [4.056, 19.329, 24.484], [4.056, 40.695, 24.484], [6.946, 37.642, 24.484], [6.946, 34.59, 24.484], [6.946, 31.538, 24.484], [6.946, 28.486, 24.484], [6.946, 25.434, 24.484], [6.946, 22.381, 24.484], [6.946, 19.329, 24.484], [6.946, 40.695, 24.484]]}, "run_times": ["search of a film's placings with PET-MAD (248 atoms): 206 s on 16 vCPUs (AMD EPYC).", "r²SCAN+rVV10 relaxation of a slab, 5 runs (120 to 248 atoms): 100 to 1,493 s each on 16 vCPUs (AMD EPYC).", "r²SCAN+rVV10 levels of a slab (248 atoms): 397 s on 16 vCPUs (Intel Xeon)."]}